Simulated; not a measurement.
{"formula": "Cu7Ag", "space_group": "Fm-3m", "property": "dilute substitutional solute", "of": {"solute": "Te"}, "method": {"name": "r²SCAN supercell, relaxed in a fixed cell and corrected for its strain", "program": "dft", "known_error": "In pure non-magnetic metals, plain r²SCAN missed 22 measured heats of solution by 0.13 eV on average and up to 0.5, 32 changes of volume by 0.6 Å³ and up to 3.8, with transition metals' the worst, and 18 bindings with a vacancy by 0.07 eV and up to 0.2, and all three heats at saturation were 0.3 to 0.7 eV too high; no compound was checked."}, "notes": ["One atom of Te took the place of one of Cu or Ag in a supercell of 64 atoms that repeats every 10.3 Å, and the atoms were relaxed in the fixed cell. Each of three unlike sites was calculated.", "No site between the atoms was calculated. Each relaxation kept its starting symmetry, so a lower form with less would have been missed. Zero-point motion and the entropy of vibrations are left out.", "An element's sites are numbered in the order in which the structure lists them."], "caution": "Some of these results are doubtful; see the notes after them.", "structure": {"cell": {"a": 7.315}, "sites": [["Cu", "4a", 0, 0, 0], ["Cu", "24d", 0, 0.25, 0.25], ["Ag", "4b", 0.5, 0.5, 0.5]], "relaxed_in": "r²SCAN", "starting_structure": "an ordered model of a disordered alloy, made by putting other elements into a structure from the Materials Project or the Crystallography Open Database and relaxing it with the learned potential PET-OMat"}, "values": {"replaces": "Cu", "site": ["Cu", "4a", 0, 0, 0], "heat_of_solution_from_its_element_eV": 0.72, "chemical_potential_of_the_replaced_atom_for_that_heat_from_its_element_eV": 0.0, "heat_of_solution_at_saturation_eV": 1.03, "change_of_volume_Å3_per_solute_atom": 13.2}, "ground_state": {"method": "r²SCAN", "program": "dft", "energy_above_hull_meV_per_atom": 71, "magnetic_order": "none"}, "notes_on_the_results": {"notes": ["Its heat of solution on Cu1 is 0.72 eV, counted from trigonal Te (space group P3_121). That is for the growth of the host that favours the solute most, with a chemical potential, counted from the element at 0 K, of 0.00 eV for Cu, in equilibrium with elemental Ag. It would be 0.84 eV on Ag and 1.22 eV on Cu2, in the growth that favours each. At saturation the heat on Cu1 is 1.03 eV, with chemical potentials, counted from the elements at 0 K, of −0.31 eV for Te and 0.00 eV for Cu, in equilibrium with elemental Cu and solid Ag₂Te from our own calculations. That heat depends on how stable solid Ag₂Te really is, for which only a predicted structure was used. The higher that is, the less dissolves. The host lies 71 meV per atom above its competing phases, which set the chemical potentials. Its own atoms' are on average that much higher, and one element's may be several times that, which would shift the heats.", "Relaxing moves the nearest atoms: 12 Cu by 0.12 Å outwards on average. By the cell's stress and the host's bulk modulus, each atom of Te would swell the crystal by 13.2 Å³, or 108% of a mean atom's volume. For the fixed cell's strain, 0.07 eV has been taken off its energy there. For so large a misfit, larger cells changed the heats by up to 0.2 eV in our tests. No moment was put on the solute.", "The remaining notes are on the crystal's structure and ground state.", "Another structure of this formula, one from OQMD in space group Pmmm, lies 20 meV per atom below the crystal."]}, "run_times": {"this_property": ["Choice of a supercell: 3 s on 16 vCPUs (AMD EPYC).", "r²SCAN single point, 3 runs (8 atoms, 12×12×12 k-mesh): 7 to 14 s each on 4 vCPUs (AMD EPYC), summing to 35 s.", "r²SCAN single point, 6 runs (64 atoms): from 36 s (3×3×3 k-mesh, spin-polarised) to 2.5 min (6×6×6 k-mesh) on 16 vCPUs, summing to 6.9 min.", "r²SCAN relaxation in a fixed cell, 6 runs (64 atoms, 3×3×3 k-mesh): from 26 s (4 steps) to 47 s (5 steps) on 16 vCPUs (AMD EPYC), summing to 3.5 min.", "Together these used 2.8 vCPU-hours.", "Its runs, timed or not, include those on the perfect crystal, but not any shared ones behind its elements' energies and its competing phases."]}}